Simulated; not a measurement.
{"subject": "Diffusion of one Mo adatom at a B step (with a triangular microfacet) of Os(0001)", "series": ["Adatoms at a B step (with a triangular microfacet) of Os(0001), in which the adatom changes", "Mo adatoms at a B step (with a triangular microfacet) of metals' close-packed faces, in which the substrate's metal changes"], "substrate": "The cell has Os₁₀₈ and one adatom, in 8.19 × 19.40 Å at 90°, and is 24.8 Å high. It was cut from the hcp crystal (a = 2.731 Å in r²SCAN+rVV10, and r²SCAN+rVV10's c/a of 1.578), with close-packed rows along x, and its lowest 54 atoms are held. The slab is the vicinal (1 0 -1 8) face, whose straight steps have no kinks and lie only four or five rows apart. The clean slab was relaxed in each semilocal method, also from one random shake, which found nothing lower by over 0.02 eV. No other reconstruction was tried, whatever the real face does.", "method": {"r²SCAN+rVV10": "Plane-wave PAW in the DFT code, with a cutoff of 570 eV (the middle of a smooth one), 4 × 2 k-points shifted off Γ, Gaussian smearing of 0.15 eV extrapolated to zero, and a dipole correction. Spin is collinear, with a free moment. Each site and saddle is converged to 0.03 eV/Å on DFT's own forces, and each saddle's DFT curvature along its path is negative or nearly zero, unless a doubt says otherwise. Forces had an SCF tolerance of 1e-6 eV an atom, which is looser than the default. Each energy had the default, and the program's search for lower electronic states.", "PBEsol": "Converged in the same way at its own lattice constant (-0.1%), with a cutoff of 420 eV. Its points began at r²SCAN+rVV10's, and it had no search of its own for other sites or paths.", "RPBE": "Converged in the same way at its own lattice constant (+1.2%), with a cutoff of 420 eV. Its points began at r²SCAN+rVV10's, and it had no search of its own for other sites or paths.", "search": "The learned potential PET-MAD-S v1.6.0, corrected to this case's 42 r²SCAN+rVV10 points, proposed the structures. From 19 unlike places it found 9 sites and traced 6 paths between sites, and 1 exchange with one surface atom, of which DFT followed the lowest if it came within about 0.6 eV of the hops. Every energy here is DFT's, but which sites a saddle joins, and the stability of each point in other directions, rest on that corrected potential.", "left_out": "The energies have no zero-point or thermal part, and no spin–orbit coupling. The cell is neutral, and the surface has no defects but those named."}, "known_errors": ["Against 5 measured barriers along steps, r²SCAN+rVV10's median error is 35% (0.27 eV), and against 10 measured Ehrlich–Schwoebel barriers it is 0.15 eV (120% of their mean size), with 0.68 eV the worst. PBEsol's are 39% and 136%, and RPBE's 30% and 98%. Always guessing the median measured value would err by 18% and 0.05 eV (44%), so both miss our marks. It was noticed afterwards that one measured descent probably counts from a trap at the step's brink. Counted so, r²SCAN+rVV10's median error falls to 0.10 eV (85%), which still misses. Real steps have kinks, at which descent can be easier. On flat faces, mostly of metals, r²SCAN+rVV10's barriers have a median error of 26% against 87 measurements, which misses our mark of 20%.", "Against 26 measured adsorption energies of metal atoms, nearly all on metals, r²SCAN+rVV10's median error is 26% (0.53 eV; always guessing the measured median gives 15%), and it binds too strongly in 21. That misses our mark of 10%.", "A harder search from other starts, begun on another potential, was made for 7 random cases of this sort (1 slower one had not ended, and may do worse). It changed none of 27 barriers by over 0.03 eV, and 1 more had a value in only one of the searches. Rearranged structures are only met by chance, and it met one over 0.1 eV below the usual search's lowest in none of those cases.", "In 4 random cases at steps, one more layer with a finer k-mesh and more vacuum changed barriers by a mean of 0.02 eV (4% of their mean size) and at most 0.05 eV, and adsorption energies by a mean of 0.01 eV (1% or less of their mean size) and at most 0.01 eV. It changed one case's Ehrlich–Schwoebel barriers by more, from +0.09 to -0.06 eV by a hop, and from -0.07 to -0.16 by exchange. Wider terraces weren't tried. "], "meanings": "An adsorption energy is from the clean slab and the free atom, and is negative where the atom binds. The terrace's hop runs along the step, between the first and second rows behind the edge's own. A barrier for descending counts from the lowest site at the brink, or from the terrace's if the brink has none. An Ehrlich–Schwoebel barrier is the descent's saddle less that of the terrace's hop. In an exchange the adatom takes the place of an atom of the edge, and pushes it out to the step's foot. Exchange on the terrace and along the foot isn't covered, though on some (100) faces it is the terrace's easier move.", "energies_eV": {"barrier for hopping on the terrace": {"r²SCAN+rVV10": 0.679, "PBEsol": 0.68, "RPBE": 0.637}, "barrier for hopping along the step's foot": {"r²SCAN+rVV10": 0.789, "PBEsol": 0.821, "RPBE": 0.75}, "barrier for descending by a hop": {"r²SCAN+rVV10": 0.723, "PBEsol": 0.838, "RPBE": 0.678}, "barrier for descending by exchange": {"r²SCAN+rVV10": 1.076, "PBEsol": 1.101, "RPBE": 1.036}, "adsorption energy at the step's foot": {"r²SCAN+rVV10": -5.665, "PBEsol": -6.768, "RPBE": -5.296}}, "agreement_between_methods": ["The barrier for hopping along the step's foot spans 0.071 eV among these 3 methods, or 9% of their mean size.", "The adsorption energy at the step's foot spans 1.472 eV among these 3 methods, or 25% of their mean size.", "Of descent by a hop and descent by exchange, descent by a hop is lower in r²SCAN+rVV10, PBEsol and RPBE.", "They agree on the sign of each energy that more than one of them gives."], "rates_per_second": {"about": "At 25, 100, 250 and 400 °C, for crossing one copy of that saddle from the site that its barrier counts from, by transition-state theory with no tunnelling or recrossing. Every method takes r²SCAN+rVV10's prefactors, which treat the adatom alone, on a held slab, as a quantum harmonic oscillator. The prefactors haven't been checked against measurements, and an error of 0.1 eV in a barrier changes a rate 49-fold at 25 °C and 5.6-fold at 400 °C.", "hopping on the terrace": {"prefactor": "3.2e12, 3.2e12, 3.2e12, 3.2e12 (from vibrations of 3.7, 3.9 and 8.1 THz at the site, and 4.6 and 7.8 THz across the saddle)", "r²SCAN+rVV10": "1.1e1, 2.2e3, 9.3e5, 2.7e7", "PBEsol": "1.0e1, 2.1e3, 9.1e5, 2.6e7", "RPBE": "5.5e1, 8.1e3, 2.4e6, 5.5e7", "fastest_over_slowest": "5.3, 3.8, 2.6, 2.1"}, "hopping along the step's foot": {"prefactor": "2.2e12, 2.2e12, 2.2e12, 2.2e12 (from vibrations of 2.8, 3.5 and 6.7 THz at the site, and 5.3 and 5.7 THz across the saddle)", "r²SCAN+rVV10": "1.0e-1, 4.8e1, 5.5e4, 2.7e6", "PBEsol": "2.9e-2, 1.8e1, 2.7e4, 1.6e6", "RPBE": "4.6e-1, 1.6e2, 1.3e5, 5.3e6", "fastest_over_slowest": "16, 9.1, 4.8, 3.4"}, "descending by a hop": {"prefactor": "3.8e12, 3.8e12, 3.7e12, 3.7e12 (from vibrations of 3.5, 3.8 and 8.0 THz at the site, and 4.2 and 6.8 THz across the saddle)", "r²SCAN+rVV10": "2.3e0, 6.5e2, 4.1e5, 1.4e7", "PBEsol": "2.6e-2, 1.8e1, 3.2e4, 2.0e6", "RPBE": "1.3e1, 2.6e3, 1.1e6, 3.1e7", "fastest_over_slowest": "5.1e2, 1.4e2, 35, 16"}, "descending by exchange": {"prefactor": "3.2e12, 3.2e12, 3.2e12, 3.2e12 (assumed to be that for hopping on the terrace, so these rates may be tenfold off or more)", "r²SCAN+rVV10": "2.1e-6, 9.5e-3, 1.4e2, 2.8e4", "PBEsol": "8.0e-7, 4.4e-3, 8.0e1, 1.8e4", "RPBE": "1.0e-5, 3.3e-2, 3.4e2, 5.6e4", "fastest_over_slowest": "13, 7.5, 4.2, 3.1"}}, "sites_and_saddles_in_r²SCAN+rVV10": {"terrace site": {"nearest_neighbours_A": "2 Os at 2.38, 1 Os at 2.44", "distance_beyond_the_edge's_row_A": -3.85, "height_over_the_edge's_row_A": 1.83, "most_displaced_atom_of_the_slab": "Os, by 0.12 Å", "adatom's_Bader_charge_e": 0.55, "adatom's_Hirshfeld_moment_muB": 0.0, "change_in_the_work_function_eV": -0.53, "atoms_around_the_adatom_A": "Mo 0.00 0.00 0.00; Os -1.43 -0.40 -1.85; Os 1.43 -0.40 -1.85; Os 0.00 2.06 -1.32; Os 0.00 -2.65 -2.45; Os -2.76 1.99 -1.41; Os 2.76 1.99 -1.41; Os 0.00 0.91 -3.79"}, "saddle on the terrace": {"energy_over_the_terrace_site_eV": 0.679, "nearest_neighbours_A": "1 Os at 2.31, 1 Os at 2.33, 1 Os at 2.73", "distance_beyond_the_edge's_row_A": -3.3, "height_over_the_edge's_row_A": 1.83, "most_displaced_atom_of_the_slab": "Os, by 0.16 Å", "adatom's_Bader_charge_e": 0.54, "adatom's_Hirshfeld_moment_muB": 0.0, "change_in_the_work_function_eV": -0.54, "adatom's_rough_share_of_the_motion_along_the_path": 0.91, "atoms_around_the_adatom_A": "Mo 0.00 0.00 0.00; Os -0.56 -0.99 -2.01; Os 0.97 1.56 -1.44; Os -1.83 1.45 -1.42; Os 2.26 -0.89 -2.01; Os -0.46 3.68 -1.05; Os -3.24 -0.89 -2.05; Os 0.89 0.38 -3.90; Os 0.89 -3.18 -2.58"}, "site at the brink": {"energy_over_the_terrace_site_eV": 0.201, "nearest_neighbours_A": "1 Os at 2.39, 2 Os at 2.40", "distance_beyond_the_edge's_row_A": -1.44, "height_over_the_edge's_row_A": 1.82, "most_displaced_atom_of_the_slab": "Os, by 0.13 Å", "adatom's_Bader_charge_e": 0.53, "adatom's_Hirshfeld_moment_muB": 0.0, "change_in_the_work_function_eV": -0.53, "atoms_around_the_adatom_A": "Mo 0.00 0.00 0.00; Os 0.00 1.90 -1.45; Os -1.45 -0.44 -1.86; Os 1.45 -0.44 -1.86; Os -2.76 1.82 -1.44; Os 2.76 1.82 -1.44; Os 0.00 -2.71 -2.45; Os 0.00 0.85 -3.80"}, "saddle of the descent by a hop": {"energy_over_the_terrace_site_eV": 0.924, "nearest_neighbours_A": "2 Os at 2.31", "distance_beyond_the_edge's_row_A": 0.95, "height_over_the_edge's_row_A": 1.63, "most_displaced_atom_of_the_slab": "Os, by 0.09 Å", "adatom's_Bader_charge_e": 0.45, "adatom's_Hirshfeld_moment_muB": 1.44, "cell's_moment_muB": 0.79, "change_in_the_work_function_eV": -0.5, "adatom's_rough_share_of_the_motion_along_the_path": 0.98, "atoms_around_the_adatom_A": "Mo 0.00 0.00 0.00; Os 1.43 -0.55 -1.73; Os -1.43 -0.55 -1.73; Os 0.00 -2.76 -2.26; Os 0.00 0.85 -3.54; Os 4.10 -0.57 -1.81; Os 2.76 -2.78 -2.28; Os -2.76 -2.78 -2.28; Os 2.74 0.85 -3.54; Os -2.74 0.85 -3.54"}, "saddle of the descent by exchange": {"energy_over_the_terrace_site_eV": 1.277, "nearest_neighbours_A": "1 Os at 2.29, 1 Os at 2.46, 1 Os at 2.51", "distance_beyond_the_edge's_row_A": -0.63, "height_over_the_edge's_row_A": 1.26, "most_displaced_atom_of_the_slab": "Os, by 1.34 Å, with its neighbours 1 Mo at 2.29, 1 Os at 2.47 Å", "adatom's_Bader_charge_e": 0.66, "adatom's_Hirshfeld_moment_muB": -0.21, "cell's_moment_muB": 0.99, "change_in_the_work_function_eV": -0.37, "adatom's_rough_share_of_the_motion_along_the_path": 0.36, "atoms_around_the_adatom_A": "Mo 0.00 0.00 0.00; Os 0.44 2.13 -0.72; Os -1.34 -1.33 -1.57; Os 1.50 -1.30 -1.55; Os -2.67 0.89 -1.05; Os 2.83 0.98 -1.08; Os 0.10 -0.04 -3.44; Os -1.23 2.31 -2.81; Os 1.49 2.31 -2.94; Os 0.10 -3.61 -2.10"}, "site at the step's foot": {"nearest_neighbours_A": "1 Os at 2.47, 1 Os at 2.55, 1 Os at 2.56, 2 Os at 2.70", "distance_beyond_the_edge's_row_A": 2.4, "height_over_the_edge's_row_A": -0.1, "most_displaced_atom_of_the_slab": "Os, by 0.10 Å", "adatom's_Bader_charge_e": 0.65, "adatom's_Hirshfeld_moment_muB": 0.0, "cell's_moment_muB": 0.09, "change_in_the_work_function_eV": -0.2, "atoms_around_the_adatom_A": "Mo 0.00 0.00 0.00; Os 0.00 -1.01 -2.26; Os 1.39 1.31 -1.70; Os -1.40 1.31 -1.70; Os 1.37 -2.29 -0.42; Os -1.37 -2.29 -0.42; Os 2.75 -0.95 -2.19; Os -2.75 -0.95 -2.19; Os 0.00 3.68 -1.25; Os 0.00 1.04 -3.99"}, "saddle along the step's foot": {"energy_over_the_terrace_site_eV": 0.102, "nearest_neighbours_A": "1 Os at 2.38, 1 Os at 2.40, 2 Os at 2.81", "distance_beyond_the_edge's_row_A": 2.34, "height_over_the_edge's_row_A": 0.06, "most_displaced_atom_of_the_slab": "Os, by 0.07 Å", "adatom's_Bader_charge_e": 0.66, "adatom's_Hirshfeld_moment_muB": 1.18, "cell's_moment_muB": 1.27, "change_in_the_work_function_eV": -0.27, "adatom's_rough_share_of_the_motion_along_the_path": 0.97, "atoms_around_the_adatom_A": "Mo 0.00 0.00 0.00; Os 0.00 1.44 -1.90; Os 0.00 -2.33 -0.54; Os -1.37 -0.88 -2.29; Os 1.37 -0.88 -2.29; Os -2.74 -2.28 -0.55; Os 2.74 -2.28 -0.55; Os -2.74 1.42 -1.90; Os 2.74 1.42 -1.90"}}, "clean_surface": {"work_function_eV": {"r²SCAN+rVV10": 5.12, "PBEsol": 5.12, "RPBE": 4.86}}, "free_atom": {"moment_muB": {"r²SCAN+rVV10": 6.0, "PBEsol": 6.0, "RPBE": 6.0}}, "run_times": ["r²SCAN+rVV10 relaxation of a bulk metal in the DFT code (2 atoms): 18 s on 8 vCPUs (AMD EPYC).", "r²SCAN+rVV10 relaxation of a clean slab (108 atoms): 79 s on one H100.", "search for sites and paths on the learned potential PET-MAD-S v1.6.0 (109 atoms): 472 s on 8 vCPUs (AMD EPYC).", "r²SCAN+rVV10 single points that steer the search in the DFT code, 9 runs (109 atoms): 32 to 71 s each on one H100.", "search for sites and paths on the learned potential PET-MAD-S v1.6.0, corrected to the DFT points so far, 4 runs (109 atoms): 225 to 481 s each on 8 vCPUs (Intel Xeon).", "r²SCAN+rVV10 points that settle a minimum, and its search for lower states, in the DFT code, 3 runs (109 atoms): 72 to 134 s each on one H100.", "r²SCAN+rVV10 points that settle a saddle, and its search for lower states, in the DFT code, 4 runs (109 atoms): 149 to 225 s each on one H100.", "r²SCAN+rVV10 single point of a clean slab, with the search for lower states, in the DFT code (108 atoms): 69 s on one H100.", "r²SCAN+rVV10 states of a free atom in the DFT code (1 atoms): 34 s on 8 vCPUs (AMD EPYC).", "r²SCAN+rVV10 single points for the adatom's vibrations in the DFT code, 6 runs (109 atoms): 42 to 159 s each on one H100.", "PBEsol relaxation of a bulk metal in the DFT code (2 atoms): 9 s on 8 vCPUs (AMD EPYC).", "PBEsol relaxation of a clean slab, 2 runs (108 atoms): 11 to 28 s each on one H100.", "PBEsol single point of a clean slab, with the search for lower states, in the DFT code (108 atoms): 27 s on one H100.", "PBEsol states of a free atom in the DFT code (1 atoms): 10 s on 8 vCPUs (AMD EPYC).", "PBEsol points that settle a minimum, and its search for lower states, in the DFT code, 3 runs (109 atoms): 43 to 49 s each on one H100.", "PBEsol points that settle a saddle, and its search for lower states, in the DFT code, 4 runs (109 atoms): 58 to 80 s each on one H100.", "RPBE relaxation of a bulk metal in the DFT code (2 atoms): 9 s on 8 vCPUs (AMD EPYC).", "RPBE relaxation of a clean slab, 2 runs (108 atoms): 10 to 28 s each on one H100.", "RPBE single point of a clean slab, with the search for lower states, in the DFT code (108 atoms): 32 s on one H100.", "RPBE states of a free atom in the DFT code (1 atoms): 9 s on 8 vCPUs (AMD EPYC).", "RPBE points that settle a minimum, and its search for lower states, in the DFT code, 3 runs (109 atoms): 50 to 55 s each on one H100.", "RPBE points that settle a saddle, and its search for lower states, in the DFT code, 4 runs (109 atoms): 61 to 100 s each on one H100."]}